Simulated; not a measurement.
{"formula": "FeP3O9", "space_group": "Cc", "property": "infrared spectrum", "method": {"name": "r²SCAN+U (U = 2.5 eV on Fe), from the harmonic vibrations at Γ and the Born charges, with those charges from Berry phases, and with the electronic permittivity in HSE06", "program": "dft", "known_error": "In our tests of r²SCAN on 200 measured infrared and Raman lines of 41 crystals, half of the frequencies were within 1.6% and nine in ten within 7%, soft ones worst, but no intensity was compared with a measurement; none of those tests was on a magnet."}, "notes": ["In our tests HSE06's electronic permittivity was 5% below the measured one in MnO, and 7 to 25% below PBEsol+U's in four oxides.", "By symmetry, the optical modes are 115A′ + 116A″, seen in both Raman and infrared spectra.", "Only a few kinds of bond are examined in naming a mode's motion, so it may also stretch others.", "The lines are at their harmonic, transverse frequencies. Stability away from Γ wasn't calculated. Intensities are areas, averaged over directions and for a mole of the formula as it's written. A relative one has the largest as 100. Brackets give the direction of the field that is absorbed. Only the main shares of the kinetic energy are given.", "The remaining notes are on the crystal's structure and ground state.", "In our tests on oxides, the gap in r²SCAN with a U missed measured ones by 0.5 eV on average, and was about as often too wide as too narrow.", "r²SCAN+U can choose the wrong magnetic order, or give one to a crystal that really has none."], "caution": "Some of these results are doubtful; see the notes after them.", "values": {"infrared_active_lines": 231, "strongest_line_cm-1": 1053, "its_intensity_km_per_mol": 1364, "total_intensity_km_per_mol": 13007, "highest_polar_longitudinal_frequency_cm-1": 1329, "lines": [{"frequency_cm-1": 58, "symmetry": "A′ (⊥ b)", "relative_intensity": 0, "raman_active": true, "kinetic_energy": "O 69%, P 21%"}, {"frequency_cm-1": 60, "symmetry": "A″ (∥ b)", "relative_intensity": 0, "raman_active": true, "kinetic_energy": "O 72%, P 21%"}, {"frequency_cm-1": 73, "symmetry": "A″ (∥ b)", "relative_intensity": 0, "raman_active": true, "kinetic_energy": "O 77%, P 17%"}, {"frequency_cm-1": 80, "symmetry": "A′ (⊥ b)", "relative_intensity": 0, "raman_active": true, "kinetic_energy": "O 75%, P 17%"}, {"frequency_cm-1": 86, "symmetry": "A′ (⊥ b)", "relative_intensity": 0, "raman_active": true, "kinetic_energy": "O 70%, P 17%"}, {"frequency_cm-1": 89, "symmetry": "A″ (∥ b)", "relative_intensity": 0, "raman_active": true, "kinetic_energy": "O 69%, P 18%"}, {"frequency_cm-1": 91, "symmetry": "A′ (⊥ b)", "relative_intensity": 0, "raman_active": true, "kinetic_energy": "O 75%, P 17%"}, {"frequency_cm-1": 96, "symmetry": "A″ (∥ b)", "relative_intensity": 0, "raman_active": true, "kinetic_energy": "O 65%, P 20%"}, {"frequency_cm-1": 100, "symmetry": "A′ (⊥ b)", "relative_intensity": 0, "raman_active": true, "kinetic_energy": "O 73%, P 17%"}, {"frequency_cm-1": 100, "symmetry": "A″ (∥ b)", "relative_intensity": 0, "raman_active": true, "kinetic_energy": "O 67%, P 23%"}, {"frequency_cm-1": 104, "symmetry": "A″ (∥ b)", "relative_intensity": 0, "raman_active": true, "kinetic_energy": "O 72%, P 21%"}, {"frequency_cm-1": 107, "symmetry": "A′ (⊥ b)", "relative_intensity": 0, "raman_active": true, "kinetic_energy": "O 72%, Fe 16%"}, {"frequency_cm-1": 107, "symmetry": "A″ (∥ b)", "relative_intensity": 0, "raman_active": true, "kinetic_energy": "O 78%"}, {"frequency_cm-1": 115, "symmetry": "A′ (⊥ b)", "relative_intensity": 0, "raman_active": true, "kinetic_energy": "O 66%, P 25%"}, {"frequency_cm-1": 118, "symmetry": "A″ (∥ b)", "relative_intensity": 0, "raman_active": true, "kinetic_energy": "O 71%, P 22%"}, {"frequency_cm-1": 122, "symmetry": "A′ (⊥ b)", "relative_intensity": 0, "raman_active": true, "kinetic_energy": "O 71%, P 22%"}, {"frequency_cm-1": 123, "symmetry": "A″ (∥ b)", "relative_intensity": 0, "raman_active": true, "kinetic_energy": "O 67%, P 24%"}, {"frequency_cm-1": 126, "symmetry": "A″ (∥ b)", "relative_intensity": 0, "raman_active": true, "kinetic_energy": "O 65%, P 22%"}, {"frequency_cm-1": 128, "symmetry": "A′ (⊥ b)", "relative_intensity": 0, "raman_active": true, "kinetic_energy": "O 73%, P 20%"}, {"frequency_cm-1": 129, "symmetry": "A″ (∥ b)", "relative_intensity": 0, "raman_active": true, "kinetic_energy": "O 70%, P 20%"}, {"frequency_cm-1": 132, "symmetry": "A′ (⊥ b)", "relative_intensity": 0, "raman_active": true, "kinetic_energy": "O 74%, P 19%"}, {"frequency_cm-1": 134, "symmetry": "A′ (⊥ b)", "relative_intensity": 0, "raman_active": true, "kinetic_energy": "O 68%, P 22%"}, {"frequency_cm-1": 139, "symmetry": "A′ (⊥ b)", "relative_intensity": 0, "raman_active": true, "kinetic_energy": "O 74%, P 16%"}, {"frequency_cm-1": 142, "symmetry": "A″ (∥ b)", "relative_intensity": 0, "raman_active": true, "kinetic_energy": "O 57%, P 29%"}, {"frequency_cm-1": 143, "symmetry": "A″ (∥ b)", "relative_intensity": 0, "raman_active": true, "kinetic_energy": "O 67%, P 20%"}, {"frequency_cm-1": 146, "symmetry": "A″ (∥ b)", "relative_intensity": 0, "raman_active": true, "kinetic_energy": "O 78%"}, {"frequency_cm-1": 147, "symmetry": "A′ (⊥ b)", "relative_intensity": 0, "raman_active": true, "kinetic_energy": "O 65%, P 18%, Fe 17%"}, {"frequency_cm-1": 154, "symmetry": "A″ (∥ b)", "relative_intensity": 0, "raman_active": true, "kinetic_energy": "O 57%, Fe 23%, P 19%"}, {"frequency_cm-1": 155, "symmetry": "A′ (⊥ b)", "relative_intensity": 0, "raman_active": true, "kinetic_energy": "O 57%, P 29%"}, {"frequency_cm-1": 159, "symmetry": "A′ (⊥ b)", "relative_intensity": 0, "raman_active": true, "kinetic_energy": "O 61%, P 28%"}, {"frequency_cm-1": 160, "symmetry": "A″ (∥ b)", "relative_intensity": 0, "raman_active": true, "kinetic_energy": "O 71%, P 22%"}, {"frequency_cm-1": 162, "symmetry": "A′ (⊥ b)", "relative_intensity": 0, "raman_active": true, "kinetic_energy": "O 68%, P 17%, Fe 15%"}, {"frequency_cm-1": 166, "symmetry": "A′ (⊥ b)", "relative_intensity": 0, "raman_active": true, "kinetic_energy": "O 69%, P 16%, Fe 15%"}, {"frequency_cm-1": 166, "symmetry": "A″ (∥ b)", "relative_intensity": 0, "raman_active": true, "kinetic_energy": "O 71%, P 18%"}, {"frequency_cm-1": 171, "symmetry": "A″ (∥ b)", "relative_intensity": 0, "raman_active": true, "kinetic_energy": "O 67%, Fe 17%, P 16%"}, {"frequency_cm-1": 173, "symmetry": "A′ (⊥ b)", "relative_intensity": 0, "raman_active": true, "kinetic_energy": "O 72%, P 18%"}, {"frequency_cm-1": 174, "symmetry": "A″ (∥ b)", "relative_intensity": 0, "raman_active": true, "kinetic_energy": "O 70%, P 23%"}, {"frequency_cm-1": 175, "symmetry": "A′ (⊥ b)", "relative_intensity": 0, "raman_active": true, "kinetic_energy": "O 68%, P 17%"}, {"frequency_cm-1": 180, "symmetry": "A″ (∥ b)", "relative_intensity": 0, "raman_active": true, "kinetic_energy": "O 65%, Fe 19%, P 16%"}, {"frequency_cm-1": 188, "symmetry": "A″ (∥ b)", "relative_intensity": 0, "raman_active": true, "kinetic_energy": "Fe 51%, O 35%"}, {"frequency_cm-1": 188, "symmetry": "A′ (⊥ b)", "relative_intensity": 0, "raman_active": true, "kinetic_energy": "O 81%"}, {"frequency_cm-1": 193, "symmetry": "A′ (⊥ b)", "relative_intensity": 0, "raman_active": true, "kinetic_energy": "O 51%, Fe 42%"}, {"frequency_cm-1": 197, "symmetry": "A′ (⊥ b)", "relative_intensity": 1, "raman_active": true, "kinetic_energy": "O 73%, Fe 17%"}, {"frequency_cm-1": 199, "symmetry": "A″ (∥ b)", "relative_intensity": 0, "raman_active": true, "kinetic_energy": "O 67%, Fe 26%"}, {"frequency_cm-1": 202, "symmetry": "A′ (⊥ b)", "relative_intensity": 1, "raman_active": true, "kinetic_energy": "O 52%, Fe 35%"}, {"frequency_cm-1": 205, "symmetry": "A″ (∥ b)", "relative_intensity": 0, "raman_active": true, "kinetic_energy": "O 78%, P 19%"}, {"frequency_cm-1": 215, "symmetry": "A′ (⊥ b)", "relative_intensity": 1, "raman_active": true, "kinetic_energy": "O 53%, Fe 38%"}, {"frequency_cm-1": 216, "symmetry": "A′ (⊥ b)", "relative_intensity": 0, "raman_active": true, "kinetic_energy": "O 51%, Fe 36%"}, {"frequency_cm-1": 216, "symmetry": "A″ (∥ b)", "relative_intensity": 0, "raman_active": true, "kinetic_energy": "O 69%, Fe 20%"}, {"frequency_cm-1": 217, "symmetry": "A″ (∥ b)", "relative_intensity": 0, "raman_active": true, "kinetic_energy": "O 48%, Fe 40%"}, {"frequency_cm-1": 225, "symmetry": "A″ (∥ b)", "relative_intensity": 0, "raman_active": true, "kinetic_energy": "O 58%, Fe 34%"}, {"frequency_cm-1": 227, "symmetry": "A′ (⊥ b)", "relative_intensity": 1, "raman_active": true, "kinetic_energy": "O 67%, Fe 24%"}, {"frequency_cm-1": 227, "symmetry": "A″ (∥ b)", "relative_intensity": 0, "raman_active": true, "kinetic_energy": "O 75%"}, {"frequency_cm-1": 233, "symmetry": "A″ (∥ b)", "relative_intensity": 0, "raman_active": true, "kinetic_energy": "O 66%, Fe 21%"}, {"frequency_cm-1": 234, "symmetry": "A′ (⊥ b)", "relative_intensity": 3, "raman_active": true, "kinetic_energy": "O 72%, Fe 20%"}, {"frequency_cm-1": 238, "symmetry": "A″ (∥ b)", "relative_intensity": 0, "raman_active": true, "kinetic_energy": "O 64%, Fe 27%"}, {"frequency_cm-1": 243, "symmetry": "A′ (⊥ b)", "relative_intensity": 1, "raman_active": true, "kinetic_energy": "O 70%, Fe 16%"}, {"frequency_cm-1": 245, "symmetry": "A″ (∥ b)", "relative_intensity": 0, "raman_active": true, "kinetic_energy": "O 67%, P 16%, Fe 16%"}, {"frequency_cm-1": 245, "symmetry": "A′ (⊥ b)", "relative_intensity": 0, "raman_active": true, "kinetic_energy": "O 49%, Fe 39%"}, {"frequency_cm-1": 252, "symmetry": "A″ (∥ b)", "relative_intensity": 3, "raman_active": true, "kinetic_energy": "O 64%, Fe 23%"}, {"frequency_cm-1": 253, "symmetry": "A′ (⊥ b)", "relative_intensity": 3, "raman_active": true, "kinetic_energy": "O 75%"}, {"frequency_cm-1": 256, "symmetry": "A″ (∥ b)", "relative_intensity": 3, "raman_active": true, "kinetic_energy": "O 66%, Fe 26%"}, {"frequency_cm-1": 263, "symmetry": "A″ (∥ b)", "relative_intensity": 1, "raman_active": true, "kinetic_energy": "O 78%"}, {"frequency_cm-1": 264, "symmetry": "A′ (⊥ b)", "relative_intensity": 15, "raman_active": true, "kinetic_energy": "O 56%, Fe 32%"}, {"frequency_cm-1": 265, "symmetry": "A′ (⊥ b)", "relative_intensity": 5, "raman_active": true, "kinetic_energy": "O 71%, Fe 17%"}, {"frequency_cm-1": 271, "symmetry": "A′ (⊥ b)", "relative_intensity": 0, "raman_active": true, "kinetic_energy": "O 77%"}, {"frequency_cm-1": 280, "symmetry": "A″ (∥ b)", "relative_intensity": 3, "raman_active": true, "kinetic_energy": "O 75%"}, {"frequency_cm-1": 282, "symmetry": "A′ (⊥ b)", "relative_intensity": 9, "raman_active": true, "kinetic_energy": "O 68%, Fe 20%"}, {"frequency_cm-1": 283, "symmetry": "A″ (∥ b)", "relative_intensity": 0, "raman_active": true, "kinetic_energy": "O 69%, Fe 20%"}, {"frequency_cm-1": 285, "symmetry": "A′ (⊥ b)", "relative_intensity": 4, "raman_active": true, "kinetic_energy": "O 79%"}, {"frequency_cm-1": 288, "symmetry": "A″ (∥ b)", "relative_intensity": 0, "raman_active": true, "kinetic_energy": "O 76%, Fe 18%"}, {"frequency_cm-1": 291, "symmetry": "A′ (⊥ b)", "relative_intensity": 10, "raman_active": true, "kinetic_energy": "O 62%, Fe 30%"}, {"frequency_cm-1": 292, "symmetry": "A″ (∥ b)", "relative_intensity": 10, "raman_active": true, "kinetic_energy": "O 69%, Fe 24%"}, {"frequency_cm-1": 296, "symmetry": "A″ (∥ b)", "relative_intensity": 10, "raman_active": true, "kinetic_energy": "O 67%, Fe 28%"}, {"frequency_cm-1": 297, "symmetry": "A′ (⊥ b)", "relative_intensity": 4, "raman_active": true, "kinetic_energy": "O 64%, Fe 26%"}, {"frequency_cm-1": 300, "symmetry": "A″ (∥ b)", "relative_intensity": 0, "raman_active": true, "kinetic_energy": "O 77%"}, {"frequency_cm-1": 301, "symmetry": "A′ (⊥ b)", "relative_intensity": 0, "raman_active": true, "kinetic_energy": "O 85%"}, {"frequency_cm-1": 306, "symmetry": "A′ (⊥ b)", "relative_intensity": 7, "raman_active": true, "kinetic_energy": "O 69%, Fe 19%"}, {"frequency_cm-1": 308, "symmetry": "A″ (∥ b)", "relative_intensity": 0, "raman_active": true, "kinetic_energy": "O 62%, Fe 24%"}, {"frequency_cm-1": 310, "symmetry": "A′ (⊥ b)", "relative_intensity": 1, "raman_active": true, "kinetic_energy": "O 75%, P 17%"}, {"frequency_cm-1": 313, "symmetry": "A″ (∥ b)", "relative_intensity": 1, "raman_active": true, "kinetic_energy": "O 74%, Fe 17%"}, {"frequency_cm-1": 316, "symmetry": "A′ (⊥ b)", "relative_intensity": 3, "raman_active": true, "kinetic_energy": "O 70%, Fe 23%"}, {"frequency_cm-1": 317, "symmetry": "A″ (∥ b)", "relative_intensity": 0, "raman_active": true, "kinetic_energy": "O 81%"}, {"frequency_cm-1": 320, "symmetry": "A′ (⊥ b)", "relative_intensity": 0, "raman_active": true, "kinetic_energy": "O 78%"}, {"frequency_cm-1": 321, "symmetry": "A″ (∥ b)", "relative_intensity": 2, "raman_active": true, "kinetic_energy": "O 71%, Fe 18%"}, {"frequency_cm-1": 325, "symmetry": "A″ (∥ b)", "relative_intensity": 0, "raman_active": true, "kinetic_energy": "O 62%, Fe 27%"}, {"frequency_cm-1": 329, "symmetry": "A′ (⊥ b)", "relative_intensity": 0, "raman_active": true, "kinetic_energy": "O 64%, Fe 29%"}, {"frequency_cm-1": 331, "symmetry": "A″ (∥ b)", "relative_intensity": 0, "raman_active": true, "kinetic_energy": "O 82%"}, {"frequency_cm-1": 334, "symmetry": "A′ (⊥ b)", "relative_intensity": 1, "raman_active": true, "kinetic_energy": "O 79%"}, {"frequency_cm-1": 341, "symmetry": "A″ (∥ b)", "relative_intensity": 0, "raman_active": true, "kinetic_energy": "O 84%"}, {"frequency_cm-1": 342, "symmetry": "A′ (⊥ b)", "relative_intensity": 0, "raman_active": true, "kinetic_energy": "O 84%"}, {"frequency_cm-1": 349, "symmetry": "A″ (∥ b)", "relative_intensity": 1, "raman_active": true, "kinetic_energy": "O 83%"}, {"frequency_cm-1": 352, "symmetry": "A′ (⊥ b)", "relative_intensity": 2, "raman_active": true, "kinetic_energy": "O 84%"}, {"frequency_cm-1": 355, "symmetry": "A″ (∥ b)", "relative_intensity": 0, "raman_active": true, "kinetic_energy": "O 85%"}, {"frequency_cm-1": 360, "symmetry": "A′ (⊥ b)", "relative_intensity": 0, "raman_active": true, "kinetic_energy": "O 89%"}, {"frequency_cm-1": 362, "symmetry": "A″ (∥ b)", "relative_intensity": 0, "raman_active": true, "kinetic_energy": "O 86%"}, {"frequency_cm-1": 364, "symmetry": "A′ (⊥ b)", "relative_intensity": 1, "raman_active": true, "kinetic_energy": "O 87%"}, {"frequency_cm-1": 369, "symmetry": "A′ (⊥ b)", "relative_intensity": 0, "raman_active": true, "kinetic_energy": "O 87%"}, {"frequency_cm-1": 369, "symmetry": "A″ (∥ b)", "relative_intensity": 0, "raman_active": true, "kinetic_energy": "O 87%"}, {"frequency_cm-1": 380, "symmetry": "A″ (∥ b)", "relative_intensity": 0, "raman_active": true, "kinetic_energy": "O 81%"}, {"frequency_cm-1": 382, "symmetry": "A′ (⊥ b)", "relative_intensity": 1, "raman_active": true, "kinetic_energy": "O 83%"}, {"frequency_cm-1": 383, "symmetry": "A″ (∥ b)", "relative_intensity": 4, "raman_active": true, "kinetic_energy": "O 89%"}, {"frequency_cm-1": 384, "symmetry": "A″ (∥ b)", "relative_intensity": 0, "raman_active": true, "kinetic_energy": "O 85%"}, {"frequency_cm-1": 385, "symmetry": "A′ (⊥ b)", "relative_intensity": 0, "raman_active": true, "kinetic_energy": "O 86%"}, {"frequency_cm-1": 387, "symmetry": "A′ (⊥ b)", "relative_intensity": 0, "raman_active": true, "kinetic_energy": "O 85%"}, {"frequency_cm-1": 387, "symmetry": "A′ (⊥ b)", "relative_intensity": 0, "raman_active": true, "kinetic_energy": "O 85%"}, {"frequency_cm-1": 388, "symmetry": "A″ (∥ b)", "relative_intensity": 2, "raman_active": true, "kinetic_energy": "O 85%"}, {"frequency_cm-1": 397, "symmetry": "A′ (⊥ b)", "relative_intensity": 0, "raman_active": true, "kinetic_energy": "O 87%"}, {"frequency_cm-1": 399, "symmetry": "A″ (∥ b)", "relative_intensity": 0, "raman_active": true, "kinetic_energy": "O 90%"}, {"frequency_cm-1": 407, "symmetry": "A′ (⊥ b)", "relative_intensity": 5, "raman_active": true, "kinetic_energy": "O 87%"}, {"frequency_cm-1": 409, "symmetry": "A″ (∥ b)", "relative_intensity": 1, "raman_active": true, "kinetic_energy": "O 88%"}, {"frequency_cm-1": 414, "symmetry": "A′ (⊥ b)", "relative_intensity": 0, "raman_active": true, "kinetic_energy": "O 87%"}, {"frequency_cm-1": 415, "symmetry": "A″ (∥ b)", "relative_intensity": 0, "raman_active": true, "kinetic_energy": "O 86%"}, {"frequency_cm-1": 420, "symmetry": "A′ (⊥ b)", "relative_intensity": 4, "raman_active": true, "kinetic_energy": "O 86%"}, {"frequency_cm-1": 433, "symmetry": "A′ (⊥ b)", "relative_intensity": 0, "raman_active": true, "kinetic_energy": "O 87%"}, {"frequency_cm-1": 436, "symmetry": "A″ (∥ b)", "relative_intensity": 1, "raman_active": true, "kinetic_energy": "O 90%"}, {"frequency_cm-1": 444, "symmetry": "A′ (⊥ b)", "relative_intensity": 0, "raman_active": true, "kinetic_energy": "O 79%, P 20%"}, {"frequency_cm-1": 446, "symmetry": "A″ (∥ b)", "relative_intensity": 0, "raman_active": true, "kinetic_energy": "O 89%"}, {"frequency_cm-1": 447, "symmetry": "A″ (∥ b)", "relative_intensity": 7, "raman_active": true, "kinetic_energy": "O 84%"}, {"frequency_cm-1": 451, "symmetry": "A′ (⊥ b)", "relative_intensity": 0, "raman_active": true, "kinetic_energy": "O 90%"}, {"frequency_cm-1": 458, "symmetry": "A″ (∥ b)", "relative_intensity": 7, "raman_active": true, "kinetic_energy": "O 87%"}, {"frequency_cm-1": 461, "symmetry": "A″ (∥ b)", "relative_intensity": 0, "raman_active": true, "kinetic_energy": "O 70%, P 29%"}, {"frequency_cm-1": 464, "symmetry": "A′ (⊥ b)", "relative_intensity": 0, "raman_active": true, "kinetic_energy": "O 83%, P 15%"}, {"frequency_cm-1": 468, "symmetry": "A′ (⊥ b)", "relative_intensity": 9, "raman_active": true, "kinetic_energy": "O 72%, P 27%"}, {"frequency_cm-1": 469, "symmetry": "A″ (∥ b)", "relative_intensity": 0, "raman_active": true, "kinetic_energy": "O 75%, P 25%"}, {"frequency_cm-1": 475, "symmetry": "A″ (∥ b)", "relative_intensity": 0, "raman_active": true, "kinetic_energy": "O 78%, P 21%"}, {"frequency_cm-1": 475, "symmetry": "A′ (⊥ b)", "relative_intensity": 30, "raman_active": true, "kinetic_energy": "O 74%, P 25%"}, {"frequency_cm-1": 485, "symmetry": "A′ (⊥ b)", "relative_intensity": 0, "raman_active": true, "kinetic_energy": "O 67%, P 30%"}, {"frequency_cm-1": 487, "symmetry": "A″ (∥ b)", "relative_intensity": 0, "raman_active": true, "kinetic_energy": "O 62%, P 34%"}, {"frequency_cm-1": 490, "symmetry": "A′ (⊥ b)", "relative_intensity": 0, "raman_active": true, "kinetic_energy": "O 71%, P 28%"}, {"frequency_cm-1": 494, "symmetry": "A″ (∥ b)", "relative_intensity": 2, "raman_active": true, "kinetic_energy": "O 63%, P 34%"}, {"frequency_cm-1": 494, "symmetry": "A′ (⊥ b)", "relative_intensity": 0, "raman_active": true, "kinetic_energy": "O 62%, P 34%"}, {"frequency_cm-1": 495, "symmetry": "A″ (∥ b)", "relative_intensity": 7, "raman_active": true, "kinetic_energy": "O 63%, P 33%"}, {"frequency_cm-1": 501, "symmetry": "A″ (∥ b)", "relative_intensity": 3, "raman_active": true, "kinetic_energy": "O 67%, P 31%"}, {"frequency_cm-1": 512, "symmetry": "A′ (⊥ b)", "relative_intensity": 0, "raman_active": true, "kinetic_energy": "O 64%, P 31%"}, {"frequency_cm-1": 517, "symmetry": "A″ (∥ b)", "relative_intensity": 0, "raman_active": true, "kinetic_energy": "O 66%, P 30%"}, {"frequency_cm-1": 522, "symmetry": "A′ (⊥ b)", "relative_intensity": 0, "raman_active": true, "kinetic_energy": "O 66%, P 29%"}, {"frequency_cm-1": 523, "symmetry": "A″ (∥ b)", "relative_intensity": 2, "raman_active": true, "kinetic_energy": "O 64%, P 31%"}, {"frequency_cm-1": 526, "symmetry": "A′ (⊥ b)", "relative_intensity": 0, "raman_active": true, "kinetic_energy": "O 69%, P 29%"}, {"frequency_cm-1": 528, "symmetry": "A″ (∥ b)", "relative_intensity": 6, "raman_active": true, "kinetic_energy": "O 68%, P 28%"}, {"frequency_cm-1": 528, "symmetry": "A′ (⊥ b)", "relative_intensity": 0, "raman_active": true, "kinetic_energy": "O 66%, P 31%"}, {"frequency_cm-1": 531, "symmetry": "A″ (∥ b)", "relative_intensity": 0, "raman_active": true, "kinetic_energy": "O 68%, P 31%"}, {"frequency_cm-1": 534, "symmetry": "A′ (⊥ b)", "relative_intensity": 0, "raman_active": true, "kinetic_energy": "O 68%, P 29%"}, {"frequency_cm-1": 537, "symmetry": "A″ (∥ b)", "relative_intensity": 0, "raman_active": true, "kinetic_energy": "O 65%, P 33%"}, {"frequency_cm-1": 538, "symmetry": "A′ (⊥ b)", "relative_intensity": 0, "raman_active": true, "kinetic_energy": "O 67%, P 29%"}, {"frequency_cm-1": 539, "symmetry": "A′ (⊥ b)", "relative_intensity": 3, "raman_active": true, "kinetic_energy": "O 65%, P 32%"}, {"frequency_cm-1": 545, "symmetry": "A″ (∥ b)", "relative_intensity": 0, "raman_active": true, "kinetic_energy": "O 65%, P 32%"}, {"frequency_cm-1": 547, "symmetry": "A′ (⊥ b)", "relative_intensity": 22, "raman_active": true, "kinetic_energy": "O 63%, P 31%"}, {"frequency_cm-1": 549, "symmetry": "A″ (∥ b)", "relative_intensity": 0, "raman_active": true, "kinetic_energy": "O 62%, P 31%"}, {"frequency_cm-1": 553, "symmetry": "A′ (⊥ b)", "relative_intensity": 0, "raman_active": true, "kinetic_energy": "O 65%, P 29%"}, {"frequency_cm-1": 556, "symmetry": "A″ (∥ b)", "relative_intensity": 0, "raman_active": true, "kinetic_energy": "O 63%, P 32%"}, {"frequency_cm-1": 563, "symmetry": "A″ (∥ b)", "relative_intensity": 0, "raman_active": true, "kinetic_energy": "O 66%, P 28%"}, {"frequency_cm-1": 566, "symmetry": "A′ (⊥ b)", "relative_intensity": 0, "raman_active": true, "kinetic_energy": "O 68%, P 26%"}, {"frequency_cm-1": 591, "symmetry": "A′ (⊥ b)", "relative_intensity": 2, "raman_active": true, "kinetic_energy": "O 75%, P 23%"}, {"frequency_cm-1": 591, "symmetry": "A″ (∥ b)", "relative_intensity": 0, "raman_active": true, "kinetic_energy": "O 75%, P 22%"}, {"frequency_cm-1": 593, "symmetry": "A″ (∥ b)", "relative_intensity": 0, "raman_active": true, "kinetic_energy": "O 75%, P 22%"}, {"frequency_cm-1": 594, "symmetry": "A′ (⊥ b)", "relative_intensity": 0, "raman_active": true, "kinetic_energy": "O 69%, P 28%"}, {"frequency_cm-1": 599, "symmetry": "A′ (⊥ b)", "relative_intensity": 1, "raman_active": true, "kinetic_energy": "O 71%, P 26%"}, {"frequency_cm-1": 602, "symmetry": "A″ (∥ b)", "relative_intensity": 0, "raman_active": true, "kinetic_energy": "O 69%, P 26%"}, {"frequency_cm-1": 660, "symmetry": "A′ (⊥ b)", "relative_intensity": 0, "raman_active": true, "kinetic_energy": "P 52%, O 48%"}, {"frequency_cm-1": 663, "symmetry": "A′ (⊥ b)", "relative_intensity": 2, "raman_active": true, "kinetic_energy": "P 49%, O 49%"}, {"frequency_cm-1": 665, "symmetry": "A″ (∥ b)", "relative_intensity": 0, "raman_active": true, "kinetic_energy": "O 49%, P 49%"}, {"frequency_cm-1": 694, "symmetry": "A′ (⊥ b)", "relative_intensity": 0, "raman_active": true, "kinetic_energy": "P 53%, O 47%"}, {"frequency_cm-1": 697, "symmetry": "A″ (∥ b)", "relative_intensity": 7, "raman_active": true, "kinetic_energy": "P 53%, O 46%"}, {"frequency_cm-1": 700, "symmetry": "A″ (∥ b)", "relative_intensity": 0, "raman_active": true, "kinetic_energy": "P 54%, O 45%"}, {"frequency_cm-1": 701, "symmetry": "A″ (∥ b)", "relative_intensity": 4, "raman_active": true, "kinetic_energy": "P 51%, O 49%"}, {"frequency_cm-1": 702, "symmetry": "A′ (⊥ b)", "relative_intensity": 0, "raman_active": true, "kinetic_energy": "P 51%, O 48%"}, {"frequency_cm-1": 711, "symmetry": "A″ (∥ b)", "relative_intensity": 0, "raman_active": true, "kinetic_energy": "O 53%, P 47%"}, {"frequency_cm-1": 739, "symmetry": "A′ (⊥ b)", "relative_intensity": 2, "raman_active": true, "kinetic_energy": "P 71%, O 29%"}, {"frequency_cm-1": 742, "symmetry": "A″ (∥ b)", "relative_intensity": 0, "raman_active": true, "kinetic_energy": "P 71%, O 29%"}, {"frequency_cm-1": 746, "symmetry": "A′ (⊥ b)", "relative_intensity": 3, "raman_active": true, "kinetic_energy": "P 69%, O 31%"}, {"frequency_cm-1": 758, "symmetry": "A′ (⊥ b)", "relative_intensity": 7, "raman_active": true, "kinetic_energy": "P 64%, O 35%"}, {"frequency_cm-1": 766, "symmetry": "A′ (⊥ b)", "relative_intensity": 0, "raman_active": true, "kinetic_energy": "P 68%, O 32%"}, {"frequency_cm-1": 766, "symmetry": "A″ (∥ b)", "relative_intensity": 1, "raman_active": true, "kinetic_energy": "P 67%, O 33%"}, {"frequency_cm-1": 780, "symmetry": "A′ (⊥ b)", "relative_intensity": 0, "raman_active": true, "kinetic_energy": "P 72%, O 28%"}, {"frequency_cm-1": 781, "symmetry": "A″ (∥ b)", "relative_intensity": 0, "raman_active": true, "kinetic_energy": "P 77%, O 23%", "motion": "stretches P–O"}, {"frequency_cm-1": 783, "symmetry": "A″ (∥ b)", "relative_intensity": 0, "raman_active": true, "kinetic_energy": "P 74%, O 26%"}, {"frequency_cm-1": 940, "symmetry": "A′ (⊥ b)", "relative_intensity": 17, "raman_active": true, "kinetic_energy": "O 87%", "motion": "stretches P–O"}, {"frequency_cm-1": 947, "symmetry": "A′ (⊥ b)", "relative_intensity": 44, "raman_active": true, "kinetic_energy": "O 87%", "motion": "stretches P–O"}, {"frequency_cm-1": 948, "symmetry": "A″ (∥ b)", "relative_intensity": 2, "raman_active": true, "kinetic_energy": "O 87%", "motion": "stretches P–O"}, {"frequency_cm-1": 980, "symmetry": "A″ (∥ b)", "relative_intensity": 17, "raman_active": true, "kinetic_energy": "O 81%, P 19%", "motion": "stretches P–O"}, {"frequency_cm-1": 991, "symmetry": "A″ (∥ b)", "relative_intensity": 41, "raman_active": true, "kinetic_energy": "O 81%, P 18%", "motion": "stretches P–O"}, {"frequency_cm-1": 992, "symmetry": "A′ (⊥ b)", "relative_intensity": 3, "raman_active": true, "kinetic_energy": "O 80%, P 19%", "motion": "stretches P–O"}, {"frequency_cm-1": 1003, "symmetry": "A″ (∥ b)", "relative_intensity": 0, "raman_active": true, "kinetic_energy": "O 80%, P 20%", "motion": "stretches P–O"}, {"frequency_cm-1": 1009, "symmetry": "A″ (∥ b)", "relative_intensity": 44, "raman_active": true, "kinetic_energy": "O 80%, P 20%", "motion": "stretches P–O"}, {"frequency_cm-1": 1010, "symmetry": "A′ (⊥ b)", "relative_intensity": 0, "raman_active": true, "kinetic_energy": "O 79%, P 21%", "motion": "stretches P–O"}, {"frequency_cm-1": 1043, "symmetry": "A′ (⊥ b)", "relative_intensity": 2, "raman_active": true, "kinetic_energy": "O 73%, P 27%", "motion": "stretches P–O"}, {"frequency_cm-1": 1053, "symmetry": "A′ (⊥ b)", "relative_intensity": 100, "raman_active": true, "kinetic_energy": "O 75%, P 25%", "motion": "stretches P–O"}, {"frequency_cm-1": 1067, "symmetry": "A″ (∥ b)", "relative_intensity": 0, "raman_active": true, "kinetic_energy": "O 73%, P 27%", "motion": "stretches P–O"}, {"frequency_cm-1": 1067, "symmetry": "A′ (⊥ b)", "relative_intensity": 0, "raman_active": true, "kinetic_energy": "O 75%, P 25%", "motion": "stretches P–O"}, {"frequency_cm-1": 1071, "symmetry": "A″ (∥ b)", "relative_intensity": 52, "raman_active": true, "kinetic_energy": "O 75%, P 25%", "motion": "stretches P–O"}, {"frequency_cm-1": 1078, "symmetry": "A″ (∥ b)", "relative_intensity": 0, "raman_active": true, "kinetic_energy": "O 72%, P 28%", "motion": "stretches P–O"}, {"frequency_cm-1": 1087, "symmetry": "A′ (⊥ b)", "relative_intensity": 46, "raman_active": true, "kinetic_energy": "O 71%, P 29%", "motion": "stretches P–O"}, {"frequency_cm-1": 1097, "symmetry": "A′ (⊥ b)", "relative_intensity": 2, "raman_active": true, "kinetic_energy": "O 73%, P 27%", "motion": "stretches P–O"}, {"frequency_cm-1": 1103, "symmetry": "A″ (∥ b)", "relative_intensity": 2, "raman_active": true, "kinetic_energy": "O 95%", "motion": "stretches P–O"}, {"frequency_cm-1": 1109, "symmetry": "A″ (∥ b)", "relative_intensity": 1, "raman_active": true, "kinetic_energy": "O 70%, P 30%", "motion": "stretches P–O"}, {"frequency_cm-1": 1113, "symmetry": "A′ (⊥ b)", "relative_intensity": 0, "raman_active": true, "kinetic_energy": "O 86%", "motion": "stretches P–O"}, {"frequency_cm-1": 1115, "symmetry": "A′ (⊥ b)", "relative_intensity": 0, "raman_active": true, "kinetic_energy": "O 90%", "motion": "stretches P–O"}, {"frequency_cm-1": 1117, "symmetry": "A′ (⊥ b)", "relative_intensity": 0, "raman_active": true, "kinetic_energy": "O 89%", "motion": "stretches P–O"}, {"frequency_cm-1": 1119, "symmetry": "A″ (∥ b)", "relative_intensity": 5, "raman_active": true, "kinetic_energy": "O 89%", "motion": "stretches P–O"}, {"frequency_cm-1": 1122, "symmetry": "A″ (∥ b)", "relative_intensity": 3, "raman_active": true, "kinetic_energy": "O 89%", "motion": "stretches P–O"}, {"frequency_cm-1": 1130, "symmetry": "A′ (⊥ b)", "relative_intensity": 0, "raman_active": true, "kinetic_energy": "O 91%", "motion": "stretches P–O"}, {"frequency_cm-1": 1133, "symmetry": "A″ (∥ b)", "relative_intensity": 0, "raman_active": true, "kinetic_energy": "O 92%", "motion": "stretches P–O"}, {"frequency_cm-1": 1134, "symmetry": "A′ (⊥ b)", "relative_intensity": 1, "raman_active": true, "kinetic_energy": "O 91%", "motion": "stretches P–O"}, {"frequency_cm-1": 1156, "symmetry": "A″ (∥ b)", "relative_intensity": 0, "raman_active": true, "kinetic_energy": "O 77%, P 23%", "motion": "stretches P–O"}, {"frequency_cm-1": 1158, "symmetry": "A′ (⊥ b)", "relative_intensity": 2, "raman_active": true, "kinetic_energy": "O 78%, P 22%", "motion": "stretches P–O"}, {"frequency_cm-1": 1159, "symmetry": "A″ (∥ b)", "relative_intensity": 0, "raman_active": true, "kinetic_energy": "O 76%, P 24%", "motion": "stretches P–O"}, {"frequency_cm-1": 1161, "symmetry": "A″ (∥ b)", "relative_intensity": 0, "raman_active": true, "kinetic_energy": "O 76%, P 24%", "motion": "stretches P–O"}, {"frequency_cm-1": 1166, "symmetry": "A′ (⊥ b)", "relative_intensity": 6, "raman_active": true, "kinetic_energy": "O 75%, P 25%", "motion": "stretches P–O"}, {"frequency_cm-1": 1171, "symmetry": "A″ (∥ b)", "relative_intensity": 0, "raman_active": true, "kinetic_energy": "O 76%, P 24%", "motion": "stretches P–O"}, {"frequency_cm-1": 1180, "symmetry": "A′ (⊥ b)", "relative_intensity": 3, "raman_active": true, "kinetic_energy": "O 71%, P 29%", "motion": "stretches P–O"}, {"frequency_cm-1": 1181, "symmetry": "A″ (∥ b)", "relative_intensity": 0, "raman_active": true, "kinetic_energy": "O 72%, P 28%", "motion": "stretches P–O"}, {"frequency_cm-1": 1197, "symmetry": "A′ (⊥ b)", "relative_intensity": 3, "raman_active": true, "kinetic_energy": "O 67%, P 33%", "motion": "stretches P–O"}, {"frequency_cm-1": 1198, "symmetry": "A′ (⊥ b)", "relative_intensity": 5, "raman_active": true, "kinetic_energy": "O 58%, P 42%", "motion": "stretches P–O"}, {"frequency_cm-1": 1199, "symmetry": "A″ (∥ b)", "relative_intensity": 0, "raman_active": true, "kinetic_energy": "O 57%, P 43%", "motion": "stretches P–O"}, {"frequency_cm-1": 1199, "symmetry": "A′ (⊥ b)", "relative_intensity": 0, "raman_active": true, "kinetic_energy": "O 59%, P 41%", "motion": "stretches P–O"}, {"frequency_cm-1": 1202, "symmetry": "A′ (⊥ b)", "relative_intensity": 90, "raman_active": true, "kinetic_energy": "O 58%, P 42%", "motion": "stretches P–O"}, {"frequency_cm-1": 1203, "symmetry": "A″ (∥ b)", "relative_intensity": 1, "raman_active": true, "kinetic_energy": "O 58%, P 42%", "motion": "stretches P–O"}, {"frequency_cm-1": 1208, "symmetry": "A″ (∥ b)", "relative_intensity": 6, "raman_active": true, "kinetic_energy": "O 57%, P 43%", "motion": "stretches P–O"}, {"frequency_cm-1": 1210, "symmetry": "A″ (∥ b)", "relative_intensity": 0, "raman_active": true, "kinetic_energy": "O 57%, P 43%", "motion": "stretches P–O"}, {"frequency_cm-1": 1214, "symmetry": "A′ (⊥ b)", "relative_intensity": 39, "raman_active": true, "kinetic_energy": "O 58%, P 42%", "motion": "stretches P–O"}, {"frequency_cm-1": 1215, "symmetry": "A′ (⊥ b)", "relative_intensity": 5, "raman_active": true, "kinetic_energy": "O 60%, P 40%", "motion": "stretches P–O"}, {"frequency_cm-1": 1218, "symmetry": "A″ (∥ b)", "relative_intensity": 45, "raman_active": true, "kinetic_energy": "O 56%, P 44%", "motion": "stretches P–O"}, {"frequency_cm-1": 1229, "symmetry": "A′ (⊥ b)", "relative_intensity": 77, "raman_active": true, "kinetic_energy": "O 58%, P 42%", "motion": "stretches P–O"}, {"frequency_cm-1": 1230, "symmetry": "A″ (∥ b)", "relative_intensity": 0, "raman_active": true, "kinetic_energy": "O 58%, P 42%", "motion": "stretches P–O"}, {"frequency_cm-1": 1230, "symmetry": "A′ (⊥ b)", "relative_intensity": 0, "raman_active": true, "kinetic_energy": "O 58%, P 42%", "motion": "stretches P–O"}, {"frequency_cm-1": 1307, "symmetry": "A′ (⊥ b)", "relative_intensity": 0, "raman_active": true, "kinetic_energy": "O 60%, P 40%", "motion": "stretches P–O"}, {"frequency_cm-1": 1308, "symmetry": "A″ (∥ b)", "relative_intensity": 0, "raman_active": true, "kinetic_energy": "O 59%, P 41%", "motion": "stretches P–O"}, {"frequency_cm-1": 1311, "symmetry": "A′ (⊥ b)", "relative_intensity": 0, "raman_active": true, "kinetic_energy": "O 59%, P 41%", "motion": "stretches P–O"}, {"frequency_cm-1": 1314, "symmetry": "A″ (∥ b)", "relative_intensity": 0, "raman_active": true, "kinetic_energy": "O 59%, P 41%", "motion": "stretches P–O"}, {"frequency_cm-1": 1328, "symmetry": "A″ (∥ b)", "relative_intensity": 0, "raman_active": true, "kinetic_energy": "O 59%, P 41%", "motion": "stretches P–O"}]}, "structure": {"cell": {"a": 13.205, "b": 19.171, "c": 9.456, "beta": 126.96}, "sites": [["Fe", "4a", 0, 0.0786, 0], ["Fe", "4a", 0.0022, 0.4108, 0.0027], ["Fe", "4a", 0.4811, 0.2564, 0.9662], ["P", "4a", 0.1295, 0.1949, 0.3043], ["P", "4a", 0.131, 0.1365, 0.8134], ["P", "4a", 0.1442, 0.4728, 0.8358], ["P", "4a", 0.2245, 0.3552, 0.708], ["P", "4a", 0.2522, 0.3136, 0.256], ["P", "4a", 0.266, 0.0206, 0.7769], ["P", "4a", 0.3479, 0.1379, 0.6556], ["P", "4a", 0.352, 0.1989, 0.1529], ["P", "4a", 0.3627, 0.469, 0.6765], ["O", "4a", 0.0184, 0.2132, 0.3006], ["O", "4a", 0.0314, 0.1084, 0.8261], ["O", "4a", 0.0477, 0.4644, 0.8683], ["O", "4a", 0.0883, 0.1688, 0.6427], ["O", "4a", 0.1004, 0.1622, 0.1405], ["O", "4a", 0.1265, 0.4691, 0.2187], ["O", "4a", 0.1294, 0.3073, 0.565], ["O", "4a", 0.1329, 0.3365, 0.0843], ["O", "4a", 0.1511, 0.0141, 0.1232], ["O", "4a", 0.1523, 0.401, 0.761], ["O", "4a", 0.2168, 0.1435, 0.4647], ["O", "4a", 0.2163, 0.1912, 0.9675], ["O", "4a", 0.2209, 0.26, 0.3548], ["O", "4a", 0.232, 0.0772, 0.8652], ["O", "4a", 0.2622, 0.4079, 0.6158], ["O", "4a", 0.2813, 0.4763, 0.021], ["O", "4a", 0.3329, 0.0625, 0.709], ["O", "4a", 0.3348, 0.2712, 0.2159], ["O", "4a", 0.3383, 0.3672, 0.3875], ["O", "4a", 0.3399, 0.3254, 0.8723], ["O", "4a", 0.3546, 0.1903, 0.7773], ["O", "4a", 0.3654, 0.0225, 0.4297], ["O", "4a", 0.3743, 0.1428, 0.2775], ["O", "4a", 0.3958, 0.5013, 0.3451], ["O", "4a", 0.4514, 0.21, 0.1268], ["O", "4a", 0.4544, 0.1377, 0.6417], ["O", "4a", 0.4718, 0.4462, 0.6792]], "relaxed_in": "r²SCAN+U (U = 2.5 eV on Fe)", "starting_structure": "a measured one from the Crystallography Open Database"}, "ground_state": {"method": "r²SCAN+U", "program": "dft", "energy_above_hull_meV_per_atom": 0, "magnetic_order": "antiferromagnetic"}, "notes_on_the_results": {"notes": ["The second strongest line, at 1202 cm⁻¹, is 90% as strong as the strongest, so a small error could make them change places.", "The Born charges, as means over directions and each element's atoms, are 4.04 for Fe, 4.08 for P and −1.81 for O. A line's dipole needn't follow from the mean Born charges, since their principal values run from −3.77 to −0.94 for O."]}, "run_times": {"this_property": ["r²SCAN+U finite-difference Γ-point phonons with their ground state (78 atoms, 12 k-points, spin-polarised): 46 min on one H100 GPU.", "r²SCAN+U single point with Berry-phase polarisation, 172 runs (78 atoms, 3×3×3 k-mesh, spin-polarised): 8.5 to 30 min each on 16 vCPUs, summing to 42 h.", "r²SCAN+U single point with Berry-phase polarisation, 63 runs (78 atoms, 3×3×3 k-mesh, spin-polarised): 69 to 85 s each on one H100 GPU, summing to 74 min.", "HSE06 single point (78 atoms, 4 k-points, spin-polarised): 1.9 min on 16 vCPUs (AMD EPYC).", "HSE06 DFPT permittivity and Born charges with their ground state (78 atoms, 4 k-points, spin-polarised): 59 min on 32 vCPUs (AMD EPYC).", "Together these used 708 vCPU-hours and 2.0 h of an H100."]}}